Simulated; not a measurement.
{"formula": "Rb2Zn2AsP", "space_group": "P-6m2", "property": "self-trapping of a carrier as a small polaron", "of": {"carrier": "electron"}, "method": {"name": "r²SCAN+rVV10 supercell at one k-point, searched from several distortions in PBEsol, with the carrier's self-interaction avoided by taking its energy from an orbital of the distorted, neutral cell and its forces from a run with a twentieth of it", "program": "VASP 6.6.1, with our DFT code for the permittivities", "known_error": "In 34 cases in oxides and halides, of which only three were free holes, it agreed with measurement on whether a carrier traps itself."}, "notes": ["A starting distortion around a single atom was calculated for Rb and Zn, and for no other element.", "Only a few of the crystal's bonds and sites were distorted, so a trap elsewhere isn't ruled out."], "caution": "The crystal's structure or ground state is in some doubt; see the notes after the results.", "values": {"trapping_energy_eV": 0.0}, "structure": {"cell": {"a": 4.144, "c": 10.777}, "sites": [["Rb", "2g", 0, 0, 0.2472], ["Zn", "1c", "1/3", "2/3", 0], ["Zn", "1f", "2/3", "1/3", 0.5], ["As", "1d", "1/3", "2/3", 0.5], ["P", "1e", "2/3", "1/3", 0]], "relaxed_in": "r²SCAN+rVV10", "starting_structure": "a calculated one from the Open Quantum Materials Database"}, "ground_state": {"method": "r²SCAN+rVV10", "program": "our DFT code", "energy_above_hull_meV_per_atom": 7, "magnetic_order": "none"}, "notes_on_the_results": {"notes": ["The supercell has 54 atoms, and its images lie 10.8 Å apart. In that cell, at one mean-value k-point, away from Γ, VASP relaxed four starting distortions with PBEsol, in which none bound the electron, and then the likeliest of them with r²SCAN+rVV10. In r²SCAN+rVV10, at that k-point, the undistorted cell's lowest empty orbital is 61% on Rb and 33% on Zn, counting only what lies within spheres about the atoms, which would miss much of it if it is s-like.", "No self-trapped electron was found. From the likeliest starting structure it spread too far to count as localised in both functionals, even when the forces that it exerts on the atoms were artificially increased. So the trapping energy is given as 0. A large polaron, wider than the cell, isn't ruled out.", "The remaining notes are on the crystal's structure and ground state.", "At its size, the gap in r²SCAN+rVV10 is typically 20 to 40% too narrow, by our tests, and can be under half the real one."]}, "run_times": {"this_property": ["Our DFT code, r²SCAN single point, 2 runs (6 atoms): 12 s (324 k-points) and 13 s (108 k-points) on 4 vCPUs (Intel Xeon).", "Our DFT code, r²SCAN single point with band energies, 2 runs (6 atoms, 192 k-points): 11 s (bands at 3 k-points) and 33 s (bands at 87 k-points) on 4 vCPUs (Intel Xeon).", "Our DFT code, r²SCAN DFPT Γ-point phonons, permittivity and Born charges with their ground state (6 atoms, 192 k-points, 3,200-point k-mesh for the density and further k-points of its own for the field's response): 1.7 min on 16 vCPUs (Intel Xeon)."]}}